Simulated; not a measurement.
{"formula": "Y3InN2", "space_group": "P6_3/mmc", "property": "electric field gradients and quadrupole couplings", "method": {"name": "r²SCAN", "program": "dft", "known_error": "In our tests on 74 crystals, 83 quadrupole couplings of various elements lay typically 10% from the measured ones, and within 25% four times in five, though small ones can be far off."}, "notes": ["The gradients are for atoms at rest. Vzz is the tensor's principal value of largest size. A coupling is the size of eQVzz/h, for the isotope's tabulated quadrupole moment Q (Stone, IAEA, INDC(NDS)-0833, 2021). A site's number counts its element's sites in the structure's order.", "Spin–orbit coupling is left out, which can move the gradients at and beside In. In our tests it moved some heavy elements' by next to nothing, and Bi's in Bi₂Se₃ by over half."], "caution": "Some of these results are doubtful; see the notes after them.", "values": {"sites": {"Y1": {"Vzz_1e21_V_per_m2": -0.27, "asymmetry": 0.0}, "Y2": {"Vzz_1e21_V_per_m2": 1.9, "asymmetry": 0.0}, "In": {"Vzz_1e21_V_per_m2": -32.0, "asymmetry": 0.0, "Vzz_axis": "along c", "isotope": "115In", "quadrupole_coupling_size_MHz": 597, "highest_NQR_line_MHz": 99.5}, "N": {"Vzz_1e21_V_per_m2": 0.31, "asymmetry": 0.0, "isotope": "14N", "quadrupole_coupling_size_MHz": 0.155, "highest_NQR_line_MHz": 0.117}}}, "structure": {"cell": {"a": 3.504, "c": 21.395}, "sites": [["Y", "2a", 0, 0, 0], ["Y", "4f", "1/3", "2/3", 0.1271], ["In", "2b", 0, 0, 0.25], ["N", "4f", "1/3", "2/3", 0.568]], "relaxed_in": "r²SCAN", "starting_structure": "a calculated one from the Open Quantum Materials Database"}, "ground_state": {"method": "r²SCAN", "program": "dft", "energy_above_hull_meV_per_atom": 49, "magnetic_order": "none"}, "notes_on_the_results": {"notes": ["By Löwdin's projections, In's p orbital along the axis of Vzz holds 1.12 electrons, and the two across it 0.59 each on average. These counts move charge from anions to cations, so they compare only between sites with like neighbours, and to about 0.03 electron. In our tests such counts followed large changes of a gradient, but not always those of about 10%.", "At Y1, Y2 and N, a coarser mesh of k-points may change the gradient by up to a quarter, or by 0.04 × 10²¹ V/m² where it is small."]}, "run_times": {"this_property": ["r²SCAN single point with electric field gradients (12 atoms, 972 k-points): 6 s on 16 vCPUs (AMD EPYC).", "r²SCAN single point with electric field gradients (12 atoms, 588 k-points): 9 s on 4 vCPUs (AMD EPYC).", "r²SCAN single point (12 atoms, 588 k-points): 15 s on 4 vCPUs (AMD EPYC).", "Together these used 3.2 vCPU-minutes."]}}